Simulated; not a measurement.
{"formula": "Ta2WMo8", "space_group": "C2/m", "property": "Bader charges", "method": {"name": "r²SCAN, with Bader's analysis of the density", "program": "our DFT code", "known_error": "In our tests on over 100 crystals, our DFT code's and VASP's mean charges of an element differed by 0.01 e in the median, and by about 0.3 e at most, in perchlorates, where our DFT code's match a calculation with all the electrons."}, "notes": ["Sites are numbered by element in the order of the structure's list, and are given only where an element's atoms differ by 0.05 e or more.", "A Bader charge is not an oxidation state: in a salt it's usually smaller, and in an alloy it also counts how the atoms share the space.", "Our own script averages the atoms' charges, and gives any maximum of the density on a bond between two like atoms of a non-metal or metalloid to those atoms.", "Electrons between the atoms, as in an electride, count as an atom's unless the density has a maximum there.", "The values leave out spin–orbit coupling."], "structure": {"cell": {"a": 16.206, "b": 3.173, "c": 7.115, "beta": 105.45}, "sites": [["Ta", "4i", 0.2744, 0, 0.3595], ["W", "2a", 0, 0, 0], ["Mo", "4i", 0.0889, 0, 0.4512], ["Mo", "4i", 0.18, 0, 0.9119], ["Mo", "4i", 0.3652, 0, 0.8218], ["Mo", "4i", 0.4555, 0, 0.2735]], "relaxed_in": "r²SCAN", "starting_structure": "a calculated one from the Alexandria database"}, "values": {"mean_charges_e": {"Ta": 0.47, "W": -0.14, "Mo": -0.1}, "charges_of_unlike_sites_e": {"Mo1": -0.15, "Mo2": -0.13, "Mo3": -0.13, "Mo4": 0.01}, "mean_basin_volumes_Å3": {"Ta": 15.5, "W": 16.9, "Mo": 16.1}}, "ground_state": {"method": "r²SCAN", "program": "our DFT code", "energy_above_hull_meV_per_atom": 24, "magnetic_order": "none"}, "run_times": {"this_property": ["Our DFT code, r²SCAN single point with Bader charges (11 atoms, 560 k-points): 22 s on 16 vCPUs (AMD EPYC)."]}}